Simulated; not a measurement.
{"property": "capture of carriers at a defect's level", "host": "diamond", "formula": "C", "space_group": "Fd-3m", "defect": "S on a site of C next to an interstitial C", "symbol": "S_C–C_i", "level": "(+1/0)", "method": "Every value is calculated by DFT, and not measured, in our plane-wave PAW DFT code. Each is under its method's name: the screened hybrid HSE06; DD-r²SCAN, which is r²SCAN with a share of 1/ε∞ = 0.173 of unscreened exact exchange; the middle-range hybrid HISS; or plain r²SCAN, whose gap is too narrow. The cell has 216 sites, on r²SCAN's lattice, with a shifted 2×2×2 k-mesh and smooth cutoffs centred on 390 eV (HSE06, DD-r²SCAN, HISS and r²SCAN). Each charge's start came from a search of many sites, shapes and spins in r²SCAN and HSE06, on an earlier build, or from further HSE06 relaxations that bettered it. HSE06 relaxed those starts. To find two states that a downhill path joins, one charge's structure is then given the other charge and relaxed. Each method relaxed both states at those spins, and followed each along the line through the minima, with closed shells kept unpolarised. Lower electronic states were searched for at both minima's structures, and not at the other points. The points take a looser SCF tolerance than the default, which moved a test's energy by under 0.2 meV. Where the carrier leaves its orbital on the defect, the difference of the two curves is extended as a straight line. Levels have Kumagai and Oba's correction (Phys. Rev. B 89, 195205), and count from that method's own band edges. Cross-sections follow Alkauskas, Yan and Van de Walle (Phys. Rev. B 90, 075202), on each method's anharmonic curves. All take HSE06's electron–phonon coupling with the bands within 26 meV of the edge, uncorrected for the cell's charge, and a point charge's Sommerfeld factor at HSE06's harmonic mean mass. That analysis is by our own code. There is no spin–orbit coupling, dispersion term, vibrational entropy or narrowing of the gap by vibrations.", "lab_check": {"result": "This kind missed most of the marks that were set before it was compared with measurements. Only its levels passed. The figures are HSE06's, mostly for Si, Ge and GaN, and no gate oxide or silicon nitride was checked.", "levels": "Passed in HSE06 and DD-r²SCAN, and missed in the other two. 55 of 57 were found, and missed by 0.13 eV on average (10% of the gap), and by up to 0.67. DD-r²SCAN's missed by 0.13, HISS's by 0.18 and r²SCAN's by 0.28. Differences within a host missed by 0.14 eV, which is 90% of their mean size, though those over 0.2 eV had the right sign in 93% of pairs. The only three in oxides (Ga₂O₃ and ZnO) were all about 0.4 eV too shallow (34 to 71% of their depth). HSE06's gaps of GaN and AlN are 8% too narrow, and the other hybrids' 5 to 16% too wide. Oxides' gaps may be further off.", "relaxation_energies": "Missed. 20 were too large by 0.17 eV on average (53% of the measured mean), as an offset and not a factor, and the other hybrids' were larger still. In GaN about 0.07 eV of that comes from how the measured ones are defined. Changes within a host were good to 28%, and those over 0.1 eV had the right sign in 96% of pairs. Ten phonon energies were 37% too low, largely as they leave out the ions beyond the cell.", "light": "Missed. All 16 energies were too low, by 0.45 eV on average (17%; DD-r²SCAN's missed by 12% and HISS's by 11%) and by up to 1.3 in ZnO, though changes over 0.2 eV within a host all had the right sign. Ten widths in GaN were within 11% on average, but their order was unreliable.", "cross_sections": "Missed badly. 30 of 44 got a value. The 16 that release under three times their relaxation energy were off by a median factor of 10, and by up to 10⁵. The other 14 were off by a median factor of about 6,000, and by up to 10¹⁰ or more, nearly all too low, as were all 7 at attractive centres.", "barriers": "Missed. The cross-sections' own had a value for only 11, which missed by 0.02 eV on average, or as much as their size. Of the 16 classical barriers on the curves, 8 were under 0.1 eV, and the rest were 0.12 to 2.3 eV. So a high barrier or a small cross-section here doesn't show that the real capture is slow."}, "known_error": "A random sample, of 69 levels of 25 defects, was repeated in HSE06 in a cell about twice as large, at one k-point. In gaps over 2 eV the levels moved by 0.3% of the gap on average, the relaxation energies by 1.5% of their mean and the barriers by 5% of theirs. In narrower gaps those were 1.3%, 7% and 27%, the last mostly in a few cases. Cross-sections typically moved under twofold, but at worst by over 10⁵ (in Ge). By the later, fuller set of those repeats, about one in nine distances between the minima, and one in seven Huang–Rhys factors, moved by 10% or more. Searching 26 crossings in all coordinates changed their barriers by about 20% of their mean, and lowered 5 by over 0.1 eV. In a small cell, VASP's HSE06 repeated 172 sums of the two relaxation energies to 0.3% of their mean in the wider gaps, and to 0.5% in the narrower. In one more it ended in another electronic state, and was 55% higher. A barrier that rests on an extended curve is rough. Searching 61 defects again, with three times the random moves, found a lower state at 7 of their 183 stable charges (4%).", "definitions": "Q is the mass-weighted distance along the straight line from the higher charge's minimum (x = 0) to the lower's (x = 1). A charge's relaxation energy is its energy at the other's structure above its own minimum. Its phonon energy is from the cell's curvature along Q about that minimum, and its Huang–Rhys factor counts the phonons in its relaxation. A barrier on the curves is the least classical energy at which the two states meet, with the carrier at its band's edge. Tunnelling or a crossing off the line can make a real activation energy far lower, and a repulsive centre's field adds to it. Marcus's is (released − λ)²/4λ, for the mean relaxation energy λ, where the two are within twofold. A capture is inverted if it releases more than the final charge's relaxation energy. Light's energies are vertical ones, between the level and that band's edge. They're given where they lie in the gap and both charges keep the carrier on the defect, and don't show that it glows. A width is at half height, for a Gaussian. It takes one vibration along the line for all those in the cell, and so is narrower than they would give wherever soft and stiff ones both take part. A cross-section is for direct capture by many phonons alone, into one final structure, and is the coefficient over √(3kT/m), with the density-of-states mass. It leaves out capture through excited or hydrogen-like states, other vibrations, Auger capture and light, so a real one can be far larger. The carrier is taken to be in its band, though many oxides trap holes by themselves. A host's atom between the sites, with an empty site beside it, has sometimes just swung aside by about 1 Å, with its bonds whole. A small v is a vacancy.", "notes_with_values_in_HSE06_unless_they_name_another_method": ["Some of these results are doubtful; see the notes after them."], "band_gap_eV": {"HSE06": 5.29, "DD-r²SCAN": 5.59, "HISS": 6.02, "r²SCAN": 4.36}, "level_above_valence_band_eV": {"HSE06": 0.85, "DD-r²SCAN": 1.0, "HISS": 1.17, "r²SCAN": 0.43}, "distance_between_the_minima_u½Å": {"HSE06": 1.03, "DD-r²SCAN": 1.03, "HISS": 1.13, "r²SCAN": 0.95}, "longest_move_of_an_atom_Å": {"HSE06": 0.13, "DD-r²SCAN": 0.13, "HISS": 0.15, "r²SCAN": 0.12}, "states": [{"charge": 1, "net_spin_μB": 1, "structure_in_HSE06": "One S lies 0.31 Å from a 4-fold site of C, with 5 C at 1.76 to 1.91 Å. One C lies 0.86 Å from a 4-fold site of C, with 3 C at 1.30 to 1.38 Å. One C lies 0.86 Å from a 4-fold site of C, with 3 C at 1.30 to 1.38 Å. A 4-fold site of C is empty, 1.26 Å from the S, 1.39 Å from the C and 1.39 Å from the C. Of the host's other atoms, these have drawn apart: C–C from 1.54 to 2.40 Å and C–C from 1.54 to 2.40 Å.", "relaxation_energy_eV": {"HSE06": 0.44, "DD-r²SCAN": 0.45, "HISS": 0.56, "r²SCAN": 0.36}, "phonon_energy_meV": {"HSE06": 61, "DD-r²SCAN": 62, "HISS": 64, "r²SCAN": 61}, "Huang_Rhys_factor": {"HSE06": 7.1, "DD-r²SCAN": 7.3, "HISS": 8.7, "r²SCAN": 5.9}}, {"charge": 0, "net_spin_μB": 0, "structure_in_HSE06": "One S lies 0.39 Å from a 4-fold site of C, with 6 C at 1.82 to 2.26 Å. One C lies 0.87 Å from a 4-fold site of C, with 3 C at 1.28 to 1.38 Å. One C lies 0.87 Å from a 4-fold site of C, with 3 C at 1.28 to 1.38 Å. A 4-fold site of C is empty, 1.15 Å from the S, 1.44 Å from the C and 1.44 Å from the C. Of the host's other atoms, these have drawn apart: C–C from 1.54 to 2.40 Å and C–C from 1.54 to 2.40 Å.", "relaxation_energy_eV": {"HSE06": 0.46, "DD-r²SCAN": 0.47, "HISS": 0.56, "r²SCAN": 0.39}, "phonon_energy_meV": {"HSE06": 61, "DD-r²SCAN": 61, "HISS": 62, "r²SCAN": 61}, "Huang_Rhys_factor": {"HSE06": 7.6, "DD-r²SCAN": 7.7, "HISS": 9.1, "r²SCAN": 6.5}}], "electron_capture": {"reaction": "S_C–C_i(+1) + e⁻ → S_C–C_i(0)", "centre": "attractive", "energy_released_eV": {"HSE06": 4.44, "DD-r²SCAN": 4.59, "HISS": 4.85, "r²SCAN": 3.93}, "barrier_on_the_curves_eV": {"HSE06": "over 2.5", "DD-r²SCAN": "over 2.5", "HISS": "over 2.5", "r²SCAN": "over 2.5"}, "Marcus's_barrier_eV": {"HSE06": "over 2.5", "DD-r²SCAN": "over 2.5", "HISS": "over 2.5", "r²SCAN": "over 2.5"}, "emitted_light_eV": {"HSE06": 3.98, "DD-r²SCAN": 4.11, "HISS": 4.28, "r²SCAN": 3.53}, "its_width_at_0_K_eV": {"HSE06": 0.39, "DD-r²SCAN": 0.39, "HISS": 0.42, "r²SCAN": 0.36}, "absorbed_light_that_frees_the_carrier_eV": {"HSE06": 4.88, "DD-r²SCAN": 5.04, "HISS": 5.4, "r²SCAN": 4.28}, "doubts_on_the_cross_section": "In HSE06 the capture releases over three times its relaxation energy, where one vibration gives far too little, and other routes usually take over. An attractive centre often captures much faster through its hydrogen-like states.", "direct_multiphonon_cross_section_at_300_K_cm²": {"HSE06": "under 1e-24", "DD-r²SCAN": "under 1e-24", "HISS": "under 1e-24", "r²SCAN": "under 1e-24"}, "in_HSE06": {"coupling_eV_per_u½Å": 0.027, "coupling_taken_at": "S_C–C_i(0)", "Sommerfeld_factor_at_300_K": 17.0}}, "hole_capture": {"reaction": "S_C–C_i(0) + h⁺ → S_C–C_i(+1)", "centre": "neutral", "energy_released_eV": {"HSE06": 0.85, "DD-r²SCAN": 1.0, "HISS": 1.17, "r²SCAN": 0.43}, "barrier_rests_on_an_extended_curve_in": "HSE06, DD-r²SCAN, HISS and r²SCAN", "barrier_on_the_curves_eV": {"DD-r²SCAN": "0.2 to 0.3, by where the extension begins", "HISS": "0.2 to 0.5, by where the extension begins", "r²SCAN": 0.01}, "Marcus's_barrier_eV": {"HSE06": 0.09, "DD-r²SCAN": 0.16, "HISS": 0.17, "r²SCAN": 0.0}, "emitted_light_eV": {"HSE06": 0.42, "DD-r²SCAN": 0.55, "HISS": 0.61, "r²SCAN": 0.08}, "its_width_at_0_K_eV": {"DD-r²SCAN": 0.36, "HISS": 0.39}, "absorbed_light_that_frees_the_carrier_eV": {"HSE06": 1.31, "DD-r²SCAN": 1.47, "HISS": 1.73, "r²SCAN": 0.83}, "direct_multiphonon_cross_section_at_300_K_cm²": {"HSE06": 2.4e-15, "r²SCAN": 2.2e-14}, "in_HSE06": {"coupling_eV_per_u½Å": 0.11, "coupling_taken_at": "S_C–C_i(+1)", "Sommerfeld_factor_at_300_K": 1.0, "coefficient_at_300_K_cm³_per_s": 3.6e-08, "cross_section_cm²": {"150 K": 2.5e-15, "450 K": 2.9e-15}, "its_activation_energy_near_300_K_eV": 0.01}}, "agreement_between_methods": {"the_level_lies": {"in the gap's lower half": "HSE06, DD-r²SCAN, HISS and r²SCAN"}, "the_lower_barrier_on_the_curves_is": {"the hole's": "HSE06 and r²SCAN"}, "the_electron's_capture_is": {"inverted": "HSE06, DD-r²SCAN, HISS and r²SCAN"}, "the_hole's_capture_is": {"inverted": "HSE06, DD-r²SCAN, HISS and r²SCAN"}, "range_of_λ_among_the_hybrids_as_percent_of_its_mean": 23}, "atoms_in_HSE06": {"orbital_that_takes_the_carrier": "By Löwdin's projections at x = 0.5 and one k-point, which can make like atoms differ, it has 26% on C7 (mostly p), 9% on C2 (mostly p), 9% on C1 (mostly p), 8% on S1 (mostly p) and 7% on C8 (mostly p), and 6% on the half of the atoms that is furthest from the defect.", "bonds_and_near_distances_that_change_most_Å_from_+1_to_0": ["C7–S1 2.491 → 2.258", "C7–C11 1.542 → 1.609", "C8–S1 1.761 → 1.825", "C4–S1 1.906 → 1.877", "C3–S1 1.906 → 1.877", "C12–C13 1.553 → 1.535"], "columns": "atom | place at x = 0, in Å from the defect's middle | move to x = 1, in Å | moments at x = 0 and 1, in μB", "nearest_atoms": ["C1 | 0.07 -0.85 0.71 | 0.02 0.03 0.08 | 0.08 0.00", "S1 | 0.77 0.77 -1.03 | -0.08 -0.08 0.01 | 0.12 0.00", "C2 | -0.85 0.07 0.71 | 0.03 0.02 0.08 | 0.08 0.00", "C3 | 1.27 -0.59 0.20 | -0.01 0.00 0.02 | 0.04 0.00", "C4 | -0.59 1.27 0.20 | 0.00 -0.01 0.02 | 0.04 0.00", "C5 | -0.20 -1.91 1.55 | 0.00 -0.01 0.02 | 0.01 0.00", "C6 | -1.91 -0.20 1.55 | -0.01 0.00 0.02 | 0.01 0.00", "C7 | -0.97 -0.97 -1.33 | 0.09 0.09 -0.04 | 0.25 0.00", "C8 | 1.91 1.91 -0.30 | -0.03 -0.03 -0.02 | 0.03 0.00", "C9 | -0.04 1.86 -2.23 | -0.01 -0.01 0.01 | 0.02 0.00", "C10 | 1.86 -0.04 -2.23 | -0.01 -0.01 0.01 | 0.02 0.00", "C11 | -1.84 -1.84 -0.39 | 0.05 0.05 -0.01 | 0.01 0.00", "C12 | -1.77 0.01 -2.16 | 0.00 0.00 -0.03 | 0.03 0.00", "C13 | -2.67 -0.89 -3.06 | 0.00 0.01 -0.01 | 0.02 0.00"]}, "curves_in_HSE06": {"columns": "x | Q in u½Å | the cell's energy in eV above its own minimum, of S_C–C_i(+1) | of S_C–C_i(0). Brackets mark a point that the curve leaves out, as one charge's electrons are changing their state there or before it, and a dash one that wasn't obtained.", "points": ["-2.23 | -2.29 | 2.604 | 4.737", "-1.65 | -1.70 | 1.405 | 3.193", "-1.10 | -1.13 | 0.609 | 2.001", "-0.55 | -0.56 | 0.149 | 1.095", "0.00 | 0.00 | 0.000 | 0.459", "0.25 | 0.26 | 0.029 | 0.259", "0.50 | 0.51 | 0.115 | 0.116", "0.75 | 0.77 | 0.253 | 0.029", "1.00 | 1.03 | 0.438 | 0.000", "1.55 | 1.59 | 0.983 | 0.144", "2.12 | 2.18 | (1.679) | 0.612", "2.67 | 2.75 | – | 1.423", "3.21 | 3.30 | – | 2.638"]}, "host_crystal": {"primitive_cell_Å": ["0.0000 1.7799 -1.7799", "-1.7799 -1.7799 0.0000", "0.0000 1.7799 1.7799"], "supercell_matrix": [[-3, 0, 3], [-3, 0, -3], [-3, -6, -3]], "nearest_image_Å": 10.7, "means_over_directions_in_r²SCAN": {"optical_permittivity": 5.78, "static_permittivity": 5.78}, "masses_of_one_band_and_valley_in_HSE06": {"electron": {"density_of_states": 0.48, "harmonic_mean": 0.37}, "hole": {"density_of_states": 0.61, "harmonic_mean": 0.33}}}, "notes_on_the_results": {"notes_with_values_in_HSE06_unless_they_name_another_method": ["This S_C–C_i(+1) lies 1.40 eV above the lowest that was found at that charge, and so is metastable. The level between the two charges' lowest states is at 2.25 eV from the valence band's edge.", "In HISS the range of the hole's barrier includes an extension from a point at which two orbitals seem to mix, which tends to be too high."]}, "run_times": ["HSE06 relaxation and search for lower electronic states in our DFT code, 4 runs (217 atoms): 22 to 30 s each on one H100.", "HSE06 in our DFT code: both charges' relaxations, the points of both curves, and the searches for lower electronic states (217 atoms): 181 s on one H100.", "HSE06 relaxation of the perfect supercell, and band edges in the primitive cell, in our DFT code (216 atoms): 9 s on one H200.", "HSE06 electron–phonon couplings with the band edges in our DFT code (217 atoms): 109 s on one H100.", "DD-r²SCAN in our DFT code: both charges' relaxations, the points of both curves, and the searches for lower electronic states (217 atoms): 195 s on one H100.", "DD-r²SCAN relaxation of the perfect supercell, and band edges in the primitive cell, in our DFT code (216 atoms): 15 s on one H200.", "HISS in our DFT code: both charges' relaxations, the points of both curves, and the searches for lower electronic states (217 atoms): 203 s on one H100.", "HISS relaxation of the perfect supercell, and band edges in the primitive cell, in our DFT code (216 atoms): 27 s on one H200.", "r²SCAN in our DFT code: both charges' relaxations, the points of both curves, and the searches for lower electronic states (217 atoms): 1,075 s on 32 vCPUs (AMD EPYC 9755).", "r²SCAN relaxation of the perfect supercell, and band edges in the primitive cell, in our DFT code (216 atoms): 27 s on 32 vCPUs (Intel Xeon)."]}